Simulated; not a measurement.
{"film": "amorphous In–Ga–Zn oxide (In:Ga:Zn = 4:2:3)", "defect": "one added H", "method": "Plane-wave PAW DFT in VASP 6.6.1, with the potentials In_d, Ga_d_GW, Zn, O and H, at 450 eV, in a periodic amorphous cell of about 72 metal atoms, made self-consistent at the one k-point (¼, ¼, ¼). Each run begins with a rough one in PBEsol, which in a charged cell gives a BRMIX warning, as it starts from neutral atoms. Every run is a single point at a structure that r²SCAN relaxed in our DFT code, in a cell that a learned potential had quenched. A defect's structure is a minimum from a search about one site. It needn't be the lowest there, nor its charge the stable one. The cell has one defect for about 100 O, and a uniform background cancels any charge. Its O are matched to the perfect film's by the least movement, which also names any vacant site, and a distance from the defect is from the nearest of that site and its H. r²SCAN and LAK are meta-GGAs, and HSE06 is a screened hybrid. A quadrupole coupling, as NMR sees it, is C_Q = eQV_zz/h, where V_zz is the largest principal value in size of the electric field gradient at the nucleus, with the atoms at rest and no spin. η is that tensor's asymmetry, from 0 to 1, and near 1 the sign of C_Q means little. Q is 2.85783 for ²H, −25.58 for ¹⁷O, 772 for ¹¹⁵In, 107 for ⁷¹Ga and 122 for ⁶⁷Zn, in mb (Pyykkö, Mol. Phys. 116, 1328, 2018), the last good to 8%. The cores are frozen, so their polarisation is left out. The atoms described are any H, any hydroxyl's O, the nearest metal to any H on metal and, where electrons are trapped, the nearby metal or pair of metals whose spheres gain most s electrons in r²SCAN. Beside an H, those must also match the metals that hold the electrons in our DFT code. If that leaves no O or no metal, the most changed one is added, which is that within 4 Å whose 1s level the defect moves most, up or down. In, Ga and Zn count as bonded to O within 2.65, 2.35 and 2.5 Å, and to H within 2.45, 2.2 and 2.25, and H to O within 1.3.", "film's_making": "The film is modelled by 6 cubic, periodic and stoichiometric cells of 168 atoms, with no surface and no hydrogen of their own. A learned potential cooled each from a melt, at 10 K/ps from 1,900 to 700 K, at no pressure. 2 more of this film's cells were dropped for beginning to crystallise. r²SCAN relaxed the cells to zero pressure, though a cube keeps a shear stress of about 1 GPa, and aged them: it put a vacancy (neutral, and +2) or a proton at each O, or a hydride beside each metal atom, relaxed, undid that and relaxed again, and kept any form that was over 0.04 eV lower with no O–O or metal–metal bond. A wider search can still find lower ones. A sputtered or ALD film isn't made so, and its structure may differ.", "known_errors": "Against PySCF's r²SCAN with all electrons in 11 small molecules, the gradients at In, Ga and Zn were on average 10 to 12% too small with the usual potentials, and 2 to 4% with semicore ones, which free the next s and p shells. With either they were about 4% too small at O, and 3% too large at H. In four cells of amorphous InGaZnO₄, semicore potentials raised In's by 10%, Ga's by 9% and Zn's by 4%. No value here is corrected for that. In five defects' cells with the usual potentials, a cutoff of 600 eV or four k-points moved an element's in r²SCAN by under 1% on average. No larger cell was tried, and no second code has repeated a film.", "lab_check": "Against seven measured couplings of Zn, Ga and O in crystalline oxides and hydroxides, r²SCAN's median miss was 20%, which misses our bar of 15%, LAK's 20% and HSE06's 18%. r²SCAN's were 20 to 26% too small at three Ga, 43% at the one Zn, and up to 17% too large at three O. With semicore potentials, which we tried afterwards, its median miss was 18%. We found none at In or H, or in a film.", "series": "Quadrupole couplings: added H atoms in amorphous In–Ga–Zn oxide (In:Ga:Zn = 4:2:3)", "cell": {"name": "cell 6, site 97", "atoms_with_no_defect": "In32 Ga16 Zn24 O96", "side_Å": 13.03, "film's_density_g/cm³": 6.04}, "charge": "−1", "hydrogen_is": "a hydroxyl", "atoms_within_4_Å_of_the_defect_or_described_below,_by_their_numbers_in_this_cell,_xyz_in_Å": "H 168: 0.00 0.00 0.00; O 150: -0.09 -0.89 -0.50; O 133: 0.42 1.28 0.75; Zn 55: -1.42 1.22 1.30; Ga 35: 1.78 -1.40 -0.35; Zn 67: -0.87 -2.12 1.23; O 78: 1.87 -1.15 1.53; O 84: -1.94 -0.59 1.76; Zn 52: 1.66 2.08 -0.64; In 27: -0.91 -0.18 -2.58; O 164: -2.07 1.13 -1.47; In 29: 1.87 0.88 2.22; O 97: 3.03 -0.13 -0.85; O 155: 1.01 0.38 -3.08; O 119: 0.35 3.07 -1.76; Zn 65: -1.53 3.09 -1.19; O 102: -2.10 3.01 0.81; O 120: 3.01 2.11 0.90; O 96: -1.39 -2.18 -2.81; O 144: -2.63 -2.78 0.51; Ga 43: -3.66 -1.20 1.10; In 6: 1.24 -3.76 -1.35", "about_this_form": ["Its H is bonded as at charge +1, and metals nearby trap the two further electrons. Except in Ga-rich films with no In, such forms nearly always lie over their site's form at +1 in HSE06, even with the Fermi level at the conduction edge."], "nuclei": [{"nucleus": "²H of atom 168", "is": "a hydroxyl's H", "neighbours_(and_how_many_O_each_metal_has)": "nearest O at 1.022 and 1.54 Å; its O has Ga at 1.95 Å (3 O), Zn at 2.26 Å (4 O), In at 2.35 Å (5 O)", "C_Q_MHz": {"r²SCAN": 0.148, "LAK": 0.143, "HSE06": 0.148}, "η": {"r²SCAN": 0.04, "LAK": 0.04, "HSE06": 0.04}}, {"nucleus": "¹⁷O of atom 150", "is": "a hydroxyl's O", "neighbours_(and_how_many_O_each_metal_has)": "Ga at 1.95 Å (3 O), Zn at 2.26 Å (4 O), In at 2.35 Å (5 O); H at 1.022 Å", "from_the_defect_Å": 1.02, "in_the_perfect_film": "Ga at 1.80 Å (4 O), Zn at 2.08 Å (4 O), In at 2.12 Å (5 O)", "moved_from_there_Å": 1.18, "in_the_perfect_film_in_r²SCAN": {"C_Q_MHz": 3.84, "η": 0.55}, "C_Q_MHz": {"r²SCAN": -2.46, "LAK": -2.81, "HSE06": -2.44}, "η": {"r²SCAN": 0.35, "LAK": 0.27, "HSE06": 0.38}}, {"nucleus": "¹¹⁵In of atom 6", "is": "a metal with a share of the trapped electrons", "neighbours": "O at 2.13, 2.14, 2.14 and 2.32 Å; nearest metal Ga at 2.61 Å", "from_the_defect_Å": 4.18, "in_the_perfect_film": "O at 2.10, 2.10, 2.12, 2.12 and 2.16 Å; nearest metal Zn at 2.81 Å", "moved_from_there_Å": 0.19, "s_electrons_gained_in_r²SCAN": 0.11, "in_the_perfect_film_in_r²SCAN": {"C_Q_MHz": -115, "η": 0.94}, "C_Q_MHz": {"r²SCAN": -258, "LAK": -273, "HSE06": -278}, "η": {"r²SCAN": 0.25, "LAK": 0.25, "HSE06": 0.25}}, {"nucleus": "⁷¹Ga of atom 35", "is": "a metal with a share of the trapped electrons", "neighbours": "O at 1.85, 1.90 and 1.95 Å; nearest metal In at 2.61 Å", "from_the_defect_Å": 2.29, "in_the_perfect_film": "O at 1.80, 1.83, 1.87 and 1.91 Å; nearest metal In at 2.93 Å", "moved_from_there_Å": 0.84, "s_electrons_gained_in_r²SCAN": 0.09, "in_the_perfect_film_in_r²SCAN": {"C_Q_MHz": -17.9, "η": 0.78}, "C_Q_MHz": {"r²SCAN": -19.3, "LAK": -21.0, "HSE06": -20.3}, "η": {"r²SCAN": 0.95, "LAK": 0.88, "HSE06": 0.92}}], "other_atoms_within_4_Å": {"columns": "the atom (and its neighbours), its distance from the defect in Å, C_Q in MHz in the perfect film in r²SCAN, the same here in r²SCAN, LAK and HSE06, and η here in r²SCAN", "rows": ["O 133 (InZn2, was InGaZn2) 1.54 -2.63 3.77 3.50 3.92 0.09", "Zn 55 (4 O) 2.28 30.8 31.1 31.7 31.7 0.38", "Zn 67 (4 O) 2.60 -20.8 -25.6 -26.0 -26.8 0.75", "O 78 (InGa2) 2.68 4.84 4.91 4.55 5.13 0.14", "O 84 (InGaZn2, was GaZn2) 2.69 3.42 2.37 2.32 2.34 0.13", "Zn 52 (4 O, was 5 O) 2.73 31.2 35.1 36.1 35.3 0.32", "In 27 (5 O, was 4 O) 2.74 171 151 150 160 0.25", "O 164 (InGaZn) 2.78 4.28 4.83 4.48 5.07 0.24", "In 29 (5 O) 3.03 -218 177 174 187 0.89", "O 97 (InGaZn) 3.15 5.25 4.52 4.24 4.73 0.74", "O 155 (In3Zn, was In2Zn) 3.26 -3.55 -3.18 -2.97 -3.39 0.91", "O 119 (InZn3) 3.56 1.34 -1.14 -1.05 -1.22 0.83", "Zn 65 (5 O) 3.65 12.6 -10.0 -10.2 -10.3 0.92", "O 102 (In2Zn2) 3.76 2.47 2.61 2.41 2.78 0.73", "O 120 (In2Zn2) 3.78 1.70 1.38 1.24 1.50 0.65", "O 96 (In2Zn) 3.82 5.96 5.76 5.29 6.01 0.33", "O 144 (InGaZn2) 3.86 1.89 1.85 1.65 1.99 0.14", "Ga 43 (5 O) 4.00 14.3 15.3 15.3 15.9 0.29"]}, "run_times": ["r²SCAN ground state, with core levels and field gradients, in VASP, 2 runs (168 to 169 atoms): 496 to 726 s each on 16 vCPUs (AMD EPYC, Intel Xeon).", "LAK ground state, with core levels and field gradients, in VASP (169 atoms): 789 s on 16 vCPUs (Intel Xeon).", "HSE06 ground state, with core levels and field gradients, in VASP (169 atoms): 3,915 s on 16 vCPUs (Intel Xeon)."]}